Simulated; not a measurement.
{"formula": "Li5Mg2Ag5", "space_group": "C2/m", "property": "orbital make-up of the electronic states", "method": {"name": "r²SCAN, with Löwdin's projections of the states", "program": "our DFT code", "known_error": "In our tests on 61 crystals, our DFT code and VASP agreed within 0.05 eV on a centre and 1 point on a share nine times in ten, but another choice of orbitals often changes a share by 10 to 60% of itself, and typically moves a centre by 0.1 eV, or by 0.3 for an early metal's d and 0.7 for a metal's p."}, "notes": ["Our DFT code projects the states on free atoms' orbitals, made orthogonal by Löwdin's method, and our own script averages over energy, so counts and shares are approximate.", "A shell's centre is the mean energy of the middle 80% of its filled states, over all its element's atoms, and its marks are the means around their 10% and 90% points. Its count includes its share of the bonds, so a formally empty shell has one too.", "Energies are from the Fermi level, and states are counted down to −12 eV. A shell may have gaps between its marks, so its centre is a mean and needn't be a level. Weight in a distant band can pull a mark far out, and the centre too.", "Densities of states are of both spins, and are converged to about 5%, except beside narrow peaks and in dips. Those at the Fermi level are averaged over about 0.1 eV, so beside a steep edge they take in its tail."], "caution": "Some of these results are doubtful; see the notes after them.", "structure": {"cell": {"a": 12.283, "b": 4.054, "c": 9.164, "beta": 117.55}, "sites": [["Li", "2a", 0, 0, 0], ["Li", "4i", 0.0872, 0, 0.7681], ["Li", "4i", 0.247, 0, 0.2302], ["Mg", "4i", 0.1569, 0, 0.496], ["Ag", "2d", 0, 0.5, 0.5], ["Ag", "4i", 0.3347, 0, -0.0018], ["Ag", "4i", 0.4132, 0, 0.7485]], "relaxed_in": "r²SCAN", "starting_structure": "a calculated one from the Alexandria database"}, "values": {"filled_shells": {"Ag 4d": {"electrons_per_atom": 9.9, "centre_eV": -5.0, "lower_mark_eV": -5.7, "upper_mark_eV": -4.1}}, "states_at_the_fermi_level_per_eV_per_atom": 0.29, "mean_states_per_eV_per_atom_in_ranges_from_the_fermi_level": {"−1.5 to 0 eV": 0.27, "−0.3 to 0 eV": 0.3, "0 to 0.3 eV": 0.3, "0 to 1.5 eV": 0.29}, "shares_at_the_fermi_level_percent": {"Ag 4d": 4, "the rest": 96}, "states_at_the_fermi_level_per_eV_per_atom_of_its_element": {"Ag 4d": 0.028}}, "ground_state": {"method": "r²SCAN", "program": "our DFT code", "energy_above_hull_meV_per_atom": 20, "magnetic_order": "none"}, "notes_on_the_results": {"notes": ["Within 1.5 eV of the Fermi level the density of states, per eV and atom and averaged over about 0.1 eV, is highest (0.31) at −0.50 eV. Within 1.5 eV of the Fermi level it is lowest (0.22) at −1.45 eV.", "The rest of the states lies in shells that aren't named, such as most elements' outer s, or in no orbital, as between the atoms. At the Fermi level it is so large that the named shells are a poor description. Most metals' empty p shells aren't projected on, so their neighbours' counts and shares take in part of that weight."]}, "run_times": {"this_property": ["Our DFT code, r²SCAN single point with density of states (12 atoms, 10×10×10 k-mesh, 18×18×18 k-mesh for the density of states): 3.7 min on 16 vCPUs (Intel Xeon)."]}}